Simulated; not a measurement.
{"formula": "TiFe", "space_group": "Pm-3m", "property": "the elastic constants, and the bulk, shear and Young's moduli", "method": {"name": "small strains, starting from the crystal as relaxed in PBE", "program": "our DFT code", "run_in": "PBE", "as_run": ["Our DFT code strained the relaxed crystal, in PBE."], "in_general": "The cell is strained slightly along each independent direction, its atoms are relaxed, and the elastic constants are read from the stresses, in the ground state's own method and magnetic order. The moduli are Hill's means for a dense polycrystal at 0 K. They say how a perfect crystal gives at first, and nothing of when it yields or breaks. Our DFT code, VASP or ABINIT gives the forces and stresses, and our own scripts fit the constants to them. Outside our DFT code they also relax the atoms, and they correct VASP's stress for its cutoff."}, "notes": ["Our DFT code strained the relaxed crystal, in PBE."], "structure": {"cell": {"a": 2.954}, "sites": [["Ti", "1a", 0, 0, 0], ["Fe", "1b", 0.5, 0.5, 0.5]], "relaxed_in": "PBE", "starting_structure": "a measured one from the Crystallography Open Database"}, "values": {"bulk_modulus_in_GPa": 194, "shear_modulus_in_GPa": 99, "Young's_modulus_in_GPa": 253}, "notes_on_the_results": {"notes": ["Elastic constants in GPa (atoms relaxed under strains of about 2%): C₁₁ = 386, C₁₂ = 97.1, C₄₄ = 75.9.", "A polycrystal, by Hill's mean: bulk modulus 194 GPa, shear modulus 98.6 GPa, Young's modulus 253 GPa, Poisson's ratio 0.28."]}, "run_times": {"this_calculation": ["Our DFT code, PBE relaxation in a fixed cell for the elastic constants, 2 runs (2 atoms, 28×28×28 k-mesh, 1 step): 6 s each on 16 vCPUs (Intel Xeon)."]}}